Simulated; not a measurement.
{"formula": "YPaS3", "space_group": "Pnma", "property": "band gap", "method": {"name": "HSE06, without phonons or spin–orbit coupling", "program": "dft", "known_error": "In our tests HSE06 left no gap in two magnets that are measured to have one of about 1 eV or more."}, "notes": ["The calculation keeps the crystal's symmetry, so it could miss a gap that needs orbitals or charges to order, or atoms to pair.", "The remaining notes are on the crystal's structure and ground state.", "Few compounds of Pa have been made, so a missing competing phase is likelier than usual.", "A partly filled 5f shell has several states in r²SCAN, and a calculation can end in one that is up to 0.1 eV per atom above the lowest, with another gap and another ranking of the magnetic orders.", "r²SCAN puts the filled 5f levels of protactinium too high and the empty ones too low, which can close a gap.", "r²SCAN can give a metal moments that are too large, or that the real one lacks, and can choose the wrong order."], "caution": "The crystal's structure or ground state is in some doubt; see the notes after the results.", "values": {"band_gap_eV": 0.0}, "structure": {"cell": {"a": 7.406, "b": 3.891, "c": 15.083}, "sites": [["Y", "4c", 0.2393, 0.25, 0.0446], ["Pa", "4c", 0.377, 0.25, 0.7936], ["S", "4c", 0.1236, 0.25, 0.4317], ["S", "4c", 0.3439, 0.25, 0.2217], ["S", "4c", 0.4907, 0.25, 0.6074]], "relaxed_in": "r²SCAN", "starting_structure": "a calculated one from the Alexandria database"}, "ground_state": {"method": "r²SCAN", "program": "dft", "energy_above_hull_meV_per_atom": 21, "band_gap_eV": 0.0, "band_gap_with_spin_orbit_eV": 0.0, "magnetic_order": "antiferromagnetic"}, "notes_on_the_results": {"notes": ["The bands touch, cross or nearly do, so any gap is under 0.05 eV.", "The band edges aren't followed once the gap has closed, so how far the bands overlap or have crossed is unknown.", "The remaining notes are on the crystal's structure and ground state.", "The ground state's moments on protactinium are the spins alone, without the orbital moments that spin–orbit coupling brings. The real moments on protactinium, and their order, may be quite different, or they may vanish."]}, "run_times": {"this_property": ["HSE06 single point with band energies, 2 runs (20 atoms, 32 k-points, bands at 12 k-points, spin-polarised): 16 to 39 min each on 32 vCPUs (Intel Xeon).", "PBEsol+U single point, 7 runs (20 atoms, 8 k-points, spin-polarised): 47 s to 12 min each on 4 vCPUs (Intel Xeon), summing to 32 min.", "PBEsol+U search for the lowest filling of the orbitals (20 atoms, 8 k-points, spin-polarised, light settings): 11 min on 4 vCPUs (Intel Xeon).", "PBEsol+U single point, with its SCF unconverged (20 atoms, 8 k-points, spin-polarised): 9.5 min on 4 vCPUs (Intel Xeon).", "Together these used 33 vCPU-hours."]}}